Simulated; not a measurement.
{"formula": "MnRhVSe4", "space_group": "P1", "property": "Bader charges", "method": {"name": "r²SCAN, with Bader's analysis of the density", "program": "our DFT code", "known_error": "In our tests on over 100 crystals, our DFT code's and VASP's mean charges of an element differed by 0.01 e in the median, and by about 0.3 e at most, in perchlorates, where our DFT code's match a calculation with all the electrons."}, "notes": ["Sites are numbered by element in the order of the structure's list, and are given only where an element's atoms differ by 0.05 e or more.", "A Bader charge is not an oxidation state: in a salt it's usually smaller, and in an alloy it also counts how the atoms share the space.", "Our own script averages the atoms' charges, and gives any maximum of the density on a bond between two like atoms of a non-metal or metalloid to those atoms.", "The remaining notes are on the crystal's structure and ground state.", "r²SCAN can choose the wrong magnetic order, or give one to a crystal that really has none."], "caution": "The crystal's structure or ground state is in some doubt; see the notes after the results.", "structure": {"cell": {"a": 3.708, "b": 6.268, "c": 6.915, "alpha": 114.5, "beta": 104.82, "gamma": 92.74}, "sites": [["Mn", "1a", 0, 0, 0], ["Rh", "1a", 0.7085, 0.7319, 0.4823], ["V", "1a", 0.2866, 0.3027, 0.5057], ["Se", "1a", 0.0777, 0.4794, 0.2455], ["Se", "1a", 0.3399, 0.024, 0.7094], ["Se", "1a", 0.6387, 0.9865, 0.2741], ["Se", "1a", 0.8996, 0.5512, 0.7515]], "relaxed_in": "r²SCAN", "starting_structure": "a calculated one from the Open Quantum Materials Database"}, "values": {"mean_charges_e": {"Mn": 1.16, "Rh": 0.33, "V": 1.36, "Se": -0.71}, "charges_of_unlike_sites_e": {"Se1": -0.56, "Se2": -0.68, "Se3": -0.85, "Se4": -0.76}, "mean_basin_volumes_Å3": {"Mn": 12.1, "Rh": 15.5, "V": 10.5, "Se": 25.3}}, "ground_state": {"method": "r²SCAN", "program": "our DFT code", "energy_above_hull_meV_per_atom": 42, "magnetic_order": "antiferromagnetic"}, "notes_on_the_results": {"notes": ["The remaining notes are on the crystal's structure and ground state.", "The crystal's relaxation began in space group Cm with 7 atoms in the primitive cell, and didn't keep that symmetry.", "Against the structure on which the magnetic orders were first compared, the lowest one's relaxation strains the crystal by up to 2.8% and shifts atoms by up to 0.16 Å.", "Calculated moments can open a gap as narrow as this crystal's in one that is really a metal, as r²SCAN's do in TaSe₂, though a real gap may also be wider."]}, "run_times": {"this_property": ["Our DFT code, r²SCAN single point with Bader charges (28 atoms, 192 k-points, spin-polarised): 22 min on 16 vCPUs (AMD EPYC)."]}}